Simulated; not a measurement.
{"title": "Diffusion of Sn through Ta₂C, by Ta vacancies", "series": ["Guests in Ta₂C, on the Ta site", "Sn in conducting carbides, on a metal's site"], "method": "Plane-wave PAW DFT in our DFT code, in a neutral periodic cell of the ideal crystal, of fixed size, at 0 K, with no zero-point energy or spin–orbit coupling. The learned potentials PET-MAD-S 1.6 and PET-OMat-S 1.0 proposed starting structures, and give none of the values. r²SCAN relaxed them with quicker settings: a 2×2×2 k-mesh, a smearing of 0.2 eV, coarser grids, larger cores for a host's late metals, and plane waves that fade out around 390 eV. r²SCAN's energies are single points at those structures, on a 6×6×6 mesh (interpolated from a coarser one) with that cutoff at 390 eV and a search for lower electronic and magnetic states, and are extrapolated from a smearing of 0.1 eV to none. PBEsol, RPBE and optB86b-vdW gave single points on the coarse mesh, with spin only where r²SCAN has moments and with those structures stretched to each one's own lattice, and take r²SCAN's correction for the mesh. Tantalum has 13 valence electrons.", "search": "As the barrier was high, each potential led a search of its own. In the one that is kept, the potential found 41 forms and tried 238 paths between them. Over both, r²SCAN made 38 relaxations, screened the saddles that could matter by single points, and made 33 climbing-image elastic bands, from bent starts. No saddle's vibrations were calculated. The search allows one vacancy, within 5.5 Å of the guest, and at most one host atom on a wrong site, so it leaves out clusters of vacancies. This is diffusion through the perfect lattice, while in a real film grain boundaries are often much faster.", "definitions": "The migration barrier is the highest saddle of the lowest path found on which the guest can travel without end, over the defect's lowest form. The pair has to travel as a whole, so the vacancy must also get round the guest, or leave it and come back. A binding energy is positive where the two attract. The activation energies are the highest saddle over the lone guest on its site, with and without the cost of making the vacancy, and hold at low temperature while few guests are paired. But where a vacancy costs less than the binding energy, most guests on these sites are paired in equilibrium, so the one with equilibrium vacancies counts from the pair, and equals the migration barrier. Clusters aren't allowed for. A guest that prefers another sort of site has to pay that difference too. A removed host atom goes to a reservoir at either of two limits. Each is where the host meets that pure element (body-centred cubic Ta; diamond) or, if that comes first, where the other element's vacancies cost nothing. Each method has its own limits, which are named as in r²SCAN. These are outer bounds, which ignore antisites, the host's other compounds and any that the guest would form. A relaxation volume is by how much the defect would swell the crystal at a fixed shape (which the bulk modulus also assumes), and directions are on the conventional cell's three axes.", "known_errors": "Against measurements, the main method's activation energies with equilibrium vacancies, taken at a pure element's chemical potential or midway between the two and not at these records' narrower limits, were 51% off on average (2.25 eV, and at worst 101% too high, for Mo in MoSi₂) for 10 cases in TiC, ZrC, NbC, NiAl, MoSi₂, TiSi₂, CoSi₂ and TiN, and 9 were too high. That misses our mark for the values. The other functionals erred alike. The cell's size and the search's limits explain a part. The rest, which wasn't tested, is probably that real samples are off stoichiometry, and diffuse by clusters of defects or along boundaries. So diffusion in a real film may be many decades faster. The barrier wasn't checked apart from the other terms. In tests, a final mesh 1.6 times as dense moved 9 barriers by 0.01 eV on average (0.4% of their size, and 0.03 eV at most), and 21 vacancies' formation energies by 0.03 eV on average (1.4% of their size, and 0.13 eV at most). Cells of twice the size moved 14 barriers by 0.09 eV on average (3.0% of their size, and 0.39 eV at most), and 12 vacancies' formation energies by 0.07 eV on average (2.3% of their size, and 0.29 eV at most). VASP in our DFT code's place moved 7 barriers by 0.01 eV on average (0.3% of their size, and 0.02 eV at most), and 4 vacancies' formation energies by 0.01 eV on average (0.3% of their size, and 0.02 eV at most). The search can miss a lower path or form. Of 53 routes that a test searched again, twice as hard and with other potentials, 4 ended with a saddle or a resting form over 0.1 eV lower, and 2 with one that much higher, by up to 23% of the barrier. Binding energies are less sure in proportion. The denser mesh moved 7 of them by 0.03 eV on average (9% of their size, and 0.06 eV at most), and the larger cells moved 10 by 0.04 eV (10%, and 0.14 eV at most).", "doubts": ["Some of these results are doubtful; see the notes after them."], "host": {"name": "Ta₂C", "structure": "anti-CdI₂ type", "space_group": "P-3m1 (164)", "r²SCAN lattice constants, Å": [3.11, 3.11, 4.942], "r²SCAN bulk modulus, GPa": 270, "supercell": "108 sites, at least 11.85 Å from their images", "formation energy, eV per atom": {"r²SCAN": -0.73, "PBEsol": -0.67, "RPBE": -0.66, "optB86b-vdW": -0.66}, "r²SCAN mean Bader charges, e": {"Ta": 1.0, "C": -2.01}, "r²SCAN chemical potentials, in eV from the pure elements'": {"Ta-rich": {"Ta": 0.0, "C": -2.19}, "C-rich": {"Ta": -1.1, "C": 0.0}}}, "values": {"migration barrier, eV": {"r²SCAN": 4.0, "PBEsol": 3.97, "RPBE": 3.89, "optB86b-vdW": 3.9}, "vacancy's formation energy, eV": {"against pure Ta": {"r²SCAN": 5.46, "PBEsol": 5.68, "RPBE": 5.16, "optB86b-vdW": 5.49}, "Ta-rich": {"r²SCAN": 5.46, "PBEsol": 5.68, "RPBE": 5.16, "optB86b-vdW": 5.49}, "C-rich": {"r²SCAN": 4.36, "PBEsol": 4.68, "RPBE": 4.17, "optB86b-vdW": 4.5}}, "activation energy with equilibrium vacancies, eV": {"Ta-rich": {"r²SCAN": 8.01, "PBEsol": 7.78, "RPBE": 7.46, "optB86b-vdW": 7.63}, "C-rich": {"r²SCAN": 6.92, "PBEsol": 6.78, "RPBE": 6.46, "optB86b-vdW": 6.63}}, "binding energy of the lowest pair, eV": {"r²SCAN": 1.45, "PBEsol": 1.87, "RPBE": 1.59, "optB86b-vdW": 1.76}, "activation energy at a fixed concentration of vacancies, eV": {"r²SCAN": 2.56, "PBEsol": 2.1, "RPBE": 2.3, "optB86b-vdW": 2.14}, "the path's highest hop that moves the guest": {"in which": "the guest moves 1.21 Å", "its top over the lowest pair, eV": {"r²SCAN": 0.82, "PBEsol": 0.88, "RPBE": 0.79, "optB86b-vdW": 0.84}}, "directions": "That barrier is for travel within the (0 0 1) plane or any equivalent. A vacancy that goes further than 5.5 Å from the guest wasn't tried, and might open more directions at that barrier.", "migration barrier in all three dimensions (an upper bound), eV": {"PBEsol": 6.17, "RPBE": 5.74, "optB86b-vdW": 6.04}}, "rates": {"about": "Each is log₁₀ of a rate in s⁻¹, as ν exp(−E/kT) with that functional's energy. ν is 3 THz, the frequency in a sine-shaped well of the limiting hop's r²SCAN height, length and mass. That leaves out the entropy and the number of equivalent hops, which can add two or more decades, and an error of 0.1 eV is 0.75 decades at 400 °C.", "one pair's passages over the highest saddle": {"100 °C": {"r²SCAN": -41.6, "PBEsol": -41.1, "RPBE": -40.1, "optB86b-vdW": -40.2}, "400 °C": {"r²SCAN": -17.5, "PBEsol": -17.2, "RPBE": -16.7, "optB86b-vdW": -16.7}, "800 °C": {"r²SCAN": -6.3, "PBEsol": -6.2, "RPBE": -5.8, "optB86b-vdW": -5.8}}}, "the lowest form, in r²SCAN": {"form": "The guest is on a site of Ta, 0.17 Å from its centre. Empty or shared sites: C (2.2 Å from the guest), C (2.2 Å from the guest), Ta (3.1 Å from the guest). An atom of C (4.1 Å from the guest) lies off the sites, 2.09 Å from an atom of Ta. An atom of C (4.1 Å from the guest) lies off the sites, 2.09 Å from an atom of Ta.", "guest's nearest atoms' distances, Å": {"C": [2.44], "Ta": [2.92, 2.99, 2.99, 3.01, 3.01, 3.14, 3.14]}, "guest's Bader charge, e": -0.51, "guest's Bader volume, Å³": 23.6, "guest's moment, μB": 0.0, "relaxation volume, Å³": -2.3, "atoms around the guest (x y z from it, Å)": "C -1.70 -0.98 1.44; Ta 1.47 0.85 -2.37; Ta -0.11 -1.86 -2.33; Ta -1.66 0.84 -2.33; Ta 3.00 -0.03 0.11; Ta 1.48 2.62 0.11; Ta 1.46 -2.77 0.10; Ta -1.67 2.66 0.10; Ta -1.64 -2.71 0.15; Ta -3.17 -0.07 0.15; Ta -0.06 -1.82 2.61; Ta -1.60 0.86 2.61"}, "the highest saddle, in r²SCAN": {"on a hop in which": "an atom of Ta moves 3.09 Å", "guest's nearest atoms' distances, Å": {"C": [2.5, 2.55], "Ta": [2.86, 2.86, 2.98, 3.05, 3.07, 3.07, 3.11, 3.14]}, "guest's Bader charge, e": -0.21, "guest's Bader volume, Å³": 21.0, "guest's moment, μB": 0.0, "relaxation volume, Å³": 0.4, "atoms around the guest (x y z from it, Å)": "C 0.24 1.98 1.51; C 1.87 -0.81 1.53; Ta -1.35 1.04 -2.30; Ta 0.23 -1.72 -2.28; Ta -2.97 0.26 0.07; Ta 1.80 1.02 -2.24; Ta -1.93 -1.84 1.51; Ta 1.70 -2.55 0.25; Ta -1.29 2.83 0.22; Ta -1.29 1.00 2.68; Ta 1.75 2.78 0.22; Ta 3.30 0.08 0.23; Ta 0.41 -1.68 2.83; Ta 1.78 1.01 2.71"}, "path": {"about": "Energies here are r²SCAN's with the quicker settings, over form A, which is the lowest with the final ones. These hops can be repeated without end, and each round advances the guest by 2.69 Å along [1 -1 0] on average.", "forms": {"A": {"energy, eV": 0.0, "form": "The guest is on a site of Ta, 0.17 Å from its centre. Empty or shared sites: C (2.2 Å from the guest), C (2.2 Å from the guest), Ta (3.1 Å from the guest). An atom of C (4.1 Å from the guest) lies off the sites, 2.09 Å from an atom of Ta. An atom of C (4.1 Å from the guest) lies off the sites, 2.09 Å from an atom of Ta."}, "B": {"energy, eV": 0.65, "form": "The guest is on a site of Ta, 0.23 Å from its centre. Empty or shared sites: C (2.2 Å from the guest), Ta (3.2 Å from the guest). An atom of C (4.0 Å from the guest) lies off the sites, 2.12 Å from an atom of Ta."}, "C": {"energy, eV": 0.79, "form": "The guest is on a site of Ta, 0.41 Å from its centre. Empty or shared sites: C (2.0 Å from the guest), Ta (2.8 Å from the guest). An atom of C (4.0 Å from the guest) lies off the sites, 2.14 Å from an atom of Ta."}, "D": {"energy, eV": 0.86, "form": "The guest is on a site of Ta, 0.28 Å from its centre. Empty or shared sites: C (2.1 Å from the guest), Ta (4.3 Å from the guest). An atom of C (4.1 Å from the guest) lies off the sites, 2.13 Å from an atom of Ta."}, "E": {"energy, eV": 0.75, "form": "The guest lies off the sites, 1.52 Å from the nearest. Empty or shared sites: C (1.5 Å from the guest), Ta (1.6 Å from the guest), Ta (1.6 Å from the guest). An atom of C (3.8 Å from the guest) lies off the sites, 2.15 Å from an atom of Ta."}}, "hops": [{"from": "A", "to": "B", "in which": "an atom of C moves 2.3 Å", "top, eV": 2.92}, {"from": "B", "to": "C", "in which": "an atom of Ta moves 3.13 Å", "top, eV": 3.99}, {"from": "C", "to": "D", "in which": "an atom of Ta moves 3.09 Å", "top, eV": 3.98}, {"from": "D", "to": "C", "in which": "an atom of Ta moves 3.09 Å", "top, eV": 3.98}, {"from": "C", "to": "E", "in which": "the guest moves 1.21 Å", "top, eV": 0.81}, {"from": "E", "to": "C", "in which": "the guest moves 1.21 Å", "top, eV": 0.81}, {"from": "C", "to": "B", "in which": "an atom of Ta moves 3.13 Å", "top, eV": 3.99}, {"from": "B", "to": "A", "in which": "an atom of C moves 2.3 Å", "top, eV": 2.92}]}, "notes_on_the_results": {"doubts": ["The host's atoms are arranged otherwise in the lowest pair than round the lone vacancy. The other methods take r²SCAN's choice for each, which may itself make their binding energies differ."]}, "run_times": ["r²SCAN relaxation of the perfect supercell, in our DFT code (108 atoms): 64 s on 16 vCPUs (AMD EPYC).", "r²SCAN single points at the full cutoff, on the fine mesh with a search for lower electronic states, and on the coarse mesh, in our DFT code, 2 runs (107 to 108 atoms): 641 to 657 s each on 16 vCPUs (AMD EPYC).", "single points in PBEsol, RPBE, optB86b-vdW, in our DFT code, 2 runs (107 to 108 atoms): 102 to 114 s each on 8 vCPUs (AMD EPYC).", "relaxations of a reference crystal or molecule in each functional, in our DFT code, 8 runs (1 to 8 atoms): 4 to 49 s each on 8 vCPUs (AMD EPYC).", "a search for forms and paths with the learned potential PET-OMat-S 1.0, which only proposes structures (107 atoms): 913 s on 8 vCPUs (AMD EPYC).", "a stretch of the search for the lowest path, which is many r²SCAN relaxations and elastic bands, in our DFT code, 2 runs (107 atoms): 183 to 468 s each on one H100.", "a search for forms and paths with the learned potential PET-MAD-S 1.6, which only proposes structures (107 atoms): 2,889 s on 8 vCPUs (AMD EPYC).", "r²SCAN single points at the full cutoff, on the fine mesh with a search for lower electronic states, and on the coarse mesh, in our DFT code, 7 runs (107 to 108 atoms): 26 to 38 s each on one H100.", "single points in PBEsol, RPBE, optB86b-vdW, in our DFT code, 2 runs (107 to 108 atoms): 15 to 49 s each on one H100.", "a search for single sites' forms with the learned potential PET-OMat-S 1.0, which only proposes structures, 2 runs (107 to 108 atoms): 36 to 214 s each on 4 vCPUs (Intel Xeon).", "r²SCAN relaxations of one site, in our DFT code, 2 runs (107 to 108 atoms): 112 to 220 s each on 8 vCPUs (AMD EPYC, Intel Xeon)."]}